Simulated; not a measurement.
{"formula": "CsYbSe2", "space_group": "P6_3/mmc", "property": "electric field gradients and quadrupole couplings", "method": {"name": "r²SCAN+rVV10", "program": "dft", "known_error": "In our tests on 74 crystals, none a known magnet or with a U, 83 quadrupole couplings lay typically 10% from the measured ones, but small ones can be far off, and in four salts with nearly degenerate d orbitals Fe's Mössbauer splittings were mostly 1.6 to 3 times too large."}, "notes": ["The gradients are for atoms at rest. Vzz is the tensor's principal value of largest size. A coupling is the size of eQVzz/h, for the isotope's tabulated quadrupole moment Q (Stone, IAEA, INDC(NDS)-0833, 2021).", "Spin–orbit coupling is left out, which can move the gradients at and beside Yb. In our tests it moved some heavy elements' by next to nothing, and Bi's in Bi₂Se₃ by over half.", "The gradients are those of the magnetic state, whose order, uneven filling of the orbitals or slight distortion can give a site a gradient or an asymmetry that the structure's symmetry forbids. Where it makes a site's atoms differ, the largest is given. An NQR line leaves out the hyperfine field of that order, which would split it.", "The remaining notes are on the crystal's structure and ground state.", "r²SCAN binds trivalent Yb too weakly, by about 0.6 eV for each Yb atom beyond its usual error, and divalent YbCl₂ by 0.4, in our tests against measurement. It also puts Yb's filled 4f levels too high, which narrows the gap of a compound of divalent Yb or closes it.", "r²SCAN+rVV10 can give a metal moments that are too large, or that the real one lacks, and can choose the wrong order."], "caution": "Some of these results are doubtful; see the notes after them.", "values": {"sites": {"Cs": {"Vzz_1e21_V_per_m2": -15.7, "asymmetry": 0.01, "Vzz_axis": "along c", "isotope": "133Cs", "quadrupole_coupling_size_MHz": 1.3, "highest_NQR_line_MHz": 0.279}, "Yb": {"Vzz_1e21_V_per_m2": null}, "Se": {"Vzz_1e21_V_per_m2": 2.67, "asymmetry": 0.08}}}, "structure": {"cell": {"a": 4.2, "c": 16.443}, "sites": [["Cs", "2c", "1/3", "2/3", 0.25], ["Yb", "2a", 0, 0, 0], ["Se", "4f", "1/3", "2/3", 0.5915]], "relaxed_in": "r²SCAN+rVV10", "starting_structure": "a measured one from the Crystallography Open Database"}, "ground_state": {"method": "r²SCAN+rVV10", "program": "dft", "energy_above_hull_meV_per_atom": 1, "magnetic_order": "antiferromagnetic"}, "notes_on_the_results": {"notes": ["In 10²¹ V/m², Vzz comes out as +1.12 (asymmetry 0.18) at Yb. That isn't given as a value, since the f shell may be partly filled, and this calculation can't be relied on for which of its orbitals are filled.", "At Se, a coarser mesh of k-points may change the gradient by up to a quarter, or by 0.04 × 10²¹ V/m² where it is small.", "The remaining notes are on the crystal's structure and ground state.", "With an open 4f shell on Yb, the crystal may really have a gap: in our tests r²SCAN left none in NaYbS₂, to which HSE06 gave 2.2 eV."]}, "run_times": {"this_property": ["r²SCAN+rVV10 single point with electric field gradients, 2 runs (16 atoms, spin-polarised): 2.2 min (180 k-points) and 3.8 min (378 k-points) on 16 vCPUs (AMD EPYC)."]}}